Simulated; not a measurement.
{"formula": "LiN3", "space_group": "C2/m", "property": "the elastic constants, and the bulk, shear and Young's moduli", "method": {"name": "small strains, starting from the crystal as relaxed in optB86b-vdW", "program": "VASP 6.6.1", "run_in": "optB86b-vdW", "as_run": ["VASP strained the relaxed crystal, in optB86b-vdW."], "by_quantity": ["bulk modulus: optB86b-vdW, Hill's mean"], "in_general": "The cell is strained slightly along each independent direction, its atoms are relaxed, and the elastic constants are read from the stresses, in the ground state's own method and magnetic order. The moduli are Hill's means for a dense polycrystal at 0 K. They say how a perfect crystal gives at first, and nothing of when it yields or breaks. Our DFT code, VASP or ABINIT gives the forces and stresses, and our own scripts fit the constants to them. Outside our DFT code they also relax the atoms, and they correct VASP's stress for its cutoff."}, "notes": ["VASP strained the relaxed crystal, in optB86b-vdW."], "caution": "Some of these results are doubtful; see the notes after them.", "structure": {"cell": {"a": 5.538, "b": 3.282, "c": 4.87, "beta": 104.86}, "sites": [["Li", "2a", 0, 0, 0], ["N", "2d", 0, 0.5, 0.5], ["N", "4i", 0.3854, 0, 0.2593]], "relaxed_in": "optB86b-vdW", "starting_structure": "a calculated one from the Materials Project"}, "values": {"bulk_modulus_in_GPa": 38, "shear_modulus_in_GPa": 15, "Young's_modulus_in_GPa": 39}, "notes_on_the_results": {"notes": ["Elastic constants in GPa (atoms relaxed under strains of about 1%, x along a and y in the plane of a and b): C₁₁ = 70.9, C₁₂ = 19.8, C₁₃ = 14.9, C₂₂ = 59.2, C₂₃ = 20.5, C₃₃ = 147, C₄₄ = 2.0, C₅₅ = 23.7, C₆₆ = 22.3, C₁₅ = 10.3, C₂₅ = 2.2, C₃₅ = 28.4, C₄₆ = −3.8.", "A polycrystal, by Hill's mean: bulk modulus 38.4 GPa, shear modulus 14.8 GPa, Young's modulus 39.3 GPa, Poisson's ratio 0.33. The crystal is so anisotropic that the mean is only a rough guide, since Reuss's and Voigt's bounds put the shear modulus between 5.2 and 24.4 GPa."]}, "run_times": {"this_calculation": ["The learned potential PET-OMat, finite-difference Hessian to precondition DFT's relaxation, 9 runs (4 atoms): 10 to 12 s each on 4 vCPUs (Intel Xeon), summing to 1.7 min.", "VASP, optB86b-vdW relaxation in a fixed cell for the elastic constants, 9 runs (4 atoms, 405 k-points): from 36 s (2 steps) to 2.9 min (5 steps) on 16 vCPUs, summing to 13 min.", "Together these used 3.5 vCPU-hours."]}}